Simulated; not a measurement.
{"formula": "CoTiF6", "space_group": "R-3", "property": "effective masses", "method": {"name": "r²SCAN+U without spin–orbit coupling or phonons, as the bare bands' conductivity masses, averaged over each edge's carriers at 300 K", "program": "The DFT code and BoltzTraP2 26.3.1"}, "notes": ["A carrier's mass is the harmonic mean over directions.", "The distance to the next band is the least at one k-point, among the states within 0.1 eV of the edge.", "The masses are averaged over magnetic domains.", "The moments are held in their order, which a real crystal may have lost at 300 K. Another order, even of nearly the same energy, can halve or double a heavy mass.", "Values are capped at 50 mₑ. A heavier mass is only rough, and the interpolation's noise can make it far too light.", "These masses can depend strongly on the U, and with the same U two codes differed by a quarter in one of our tests. Real carriers in such a crystal may hop as small polarons, which are left out.", "The remaining notes are on the crystal's structure and ground state.", "In our tests on five chlorides and bromides, the gap in r²SCAN with a U was up to 1.5 eV too narrow. We have tested no fluoride, whose gap may be several eV too narrow.", "r²SCAN+U can choose the wrong magnetic order, or give one to a crystal that really has none."], "caution": "Some of these results are doubtful; see the notes after them.", "values": {"electron_mass_mₑ": 42, "electron_masses_by_direction_mₑ": {"in the ab plane": 38, "along c": "over 50"}, "electron_density_of_states_mass_mₑ": 34, "effective_density_of_conduction_states_at_300_K_per_cm3": 4.9e+21, "distance_to_the_next_conduction_band_of_its_spin_eV": 0.0, "hole_mass_mₑ": 37, "hole_masses_by_direction_mₑ": {"in the ab plane": 46, "along c": 27}, "hole_density_of_states_mass_mₑ": 28, "effective_density_of_valence_states_at_300_K_per_cm3": 3.6e+21, "distance_to_the_next_valence_band_of_its_spin_eV": 0.0}, "structure": {"cell": {"a": 5.193, "c": 13.442}, "sites": [["Co", "3a", 0, 0, 0], ["Ti", "3b", 0, 0, 0.5], ["F", "18f", -0.0517, 0.2656, 0.4195]], "relaxed_in": "r²SCAN+U (U = 2.3 eV on Co and 1.4 eV on Ti)", "starting_structure": "a calculated one from the Open Quantum Materials Database"}, "ground_state": {"method": "r²SCAN+U", "program": "dft", "energy_above_hull_meV_per_atom": 0, "magnetic_order": "antiferromagnetic"}, "notes_on_the_results": {"notes": ["Electrons: 37.7 mₑ in the ab plane and 55 along c, with a harmonic mean of 42.1. Their density-of-states mass, with all bands and valleys, is 33.6 mₑ. At the edge's own wavevector, the next band of its spin lies 0.04 eV higher. Among the states within 0.1 eV of the edge, that vertical distance falls to zero.", "The magnetic cell is twice as large as the crystal's primitive cell. That folds the bands, so the next band can be the same one, brought from another wavevector.", "A check of the slopes at some points suggests that the interpolation makes the electrons about 8% too heavy."], "on_the_method": {"known_error": "We have no test on magnets or on bands as narrow as its electrons' and holes', whose masses depend strongly on the functional and the U, and whose real carriers often hop as small polarons."}}, "run_times": {"this_property": ["r²SCAN+U single point with band energies, 5 runs (16 atoms, 256 k-points, spin-polarised): from 27 s (bands at 132 k-points) to 52 s (bands at 320 k-points) on 16 vCPUs (AMD EPYC), summing to 3.0 min.", "BoltzTraP2, band interpolation and Boltzmann transport (16 atoms, 16 bands, 251 irreducible k-points): 8 s on 4 vCPUs (AMD EPYC).", "Together these used 48 vCPU-minutes."]}}